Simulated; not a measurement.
{"formula": "Pt2Cu3Au3", "space_group": "Immm", "property": "plasma frequency and Fermi velocity", "method": {"name": "r²SCAN", "program": "The DFT code and BoltzTraP2 26.3.1", "known_error": "In our tests on 28 metals, its plasma frequencies missed the measured ones by 13% in the median and were mostly too high, most of all in the magnets Fe and FeSn, at 1.7 and 2.6 times the measured."}, "notes": ["BoltzTraP2 interpolated the bands from 1972 irreducible k-points. The sums over the Fermi surface are at 300 K, without spin–orbit coupling. The plasma frequency is Drude's, unscreened. All electrons are taken to have one mean free path λ, which isn't calculated. Correlations that make electrons heavier are left out."], "structure": {"cell": {"a": 3.727, "b": 4.012, "c": 15.847}, "sites": [["Pt", "4i", 0, 0, 0.2528], ["Cu", "2a", 0, 0, 0], ["Cu", "4j", 0.5, 0, 0.3711], ["Au", "2c", 0.5, 0.5, 0], ["Au", "4j", 0.5, 0, 0.1214]], "relaxed_in": "r²SCAN", "starting_structure": "a calculated one from the Alexandria database"}, "values": {"plasma_frequency_eV": 6.06, "rms_fermi_velocity_1e5_m_per_s": 7.26, "resistivity_times_mean_free_path_1e-16_ohm_m2": 10.5, "lowest_plasma_frequency_eV": 5.94, "highest_plasma_frequency_eV": 6.28, "resistivity_times_mean_free_path_along_best_axis_1e-16_ohm_m2": 9.44, "resistivity_times_mean_free_path_along_worst_axis_1e-16_ohm_m2": 11.4}, "ground_state": {"method": "r²SCAN", "program": "dft", "energy_above_hull_meV_per_atom": 56, "magnetic_order": "none"}, "notes_on_the_results": {"notes": ["The plasma frequency is 6.28 eV along b, 5.97 along c and 5.94 along a, with a root mean square of 6.06. On their own k-mesh, these sums have 0.40 states per eV and atom at the Fermi level.", "The resistivity times λ is 9.44 × 10⁻¹⁶ Ω m² along b, 10.7 along a and 11.4 along c, with a harmonic mean of 10.5."]}, "run_times": {"this_property": ["r²SCAN single point with band energies (8 atoms, 384 k-points, bands at 120 k-points): 22 s on 4 vCPUs (Intel Xeon).", "r²SCAN single point with band energies, 7 runs (8 atoms, 384 k-points): from 13 s (bands at 278 k-points) to 34 s (bands at 986 k-points) on 16 vCPUs, summing to 2.3 min.", "BoltzTraP2, band interpolation and Boltzmann transport, 4 runs (8 atoms, 6 bands): from 14 s (120 irreducible k-points) to 33 s (1,972 irreducible k-points) on 4 vCPUs (Intel Xeon), summing to 78 s.", "Together these used 43 vCPU-minutes."]}}